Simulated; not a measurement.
{"formula": "YAgW2O8", "space_group": "C2/m", "property": "Raman spectrum", "method": {"name": "harmonic modes at Γ, from force constants, Born charges and Raman tensors by perturbation theory in r²SCAN, with Placzek's formula for a powder's areas at 532 nm and 300 K, off resonance", "program": "The DFT code, with our own scripts for the modes, their symmetries and their areas", "known_error": "In our tests on 40 insulators, half of 110 measured Raman lines were met within 1.4%, and nine in ten within 7%; the line of largest area was the one that is measured strongest in 8 of 10 crystals (whose spectra we took from memory), and no efficiency was set against a measured one."}, "notes": ["Strongest means of largest area. Widths aren't calculated, and a narrow line may stand taller.", "Only a few kinds of bond are examined in naming a mode's motion, so it may also stretch others.", "The values leave out spin–orbit coupling.", "The remaining notes are on the crystal's structure and ground state.", "r²SCAN puts Cu's and Ag's filled d levels too high, so such a compound's gap is typically 0.8 to 1.5 eV too narrow, and can close."], "caution": "The crystal's structure or ground state is in some doubt; see the notes after the results.", "values": {"lines_allowed_by_symmetry": 36, "strongest_line_cm-1": 938, "strongest_line_percent_of_area": 24, "strongest_line_efficiency_1e-9_per_cm_per_sr": 440, "total_efficiency_1e-9_per_cm_per_sr": 1800, "lines": [{"frequency_cm-1": 30, "symmetry": "Bg", "area_percent_of_strongest": null, "kinetic_energy_and_motion": "Ag 96%"}, {"frequency_cm-1": 62, "symmetry": "Ag", "area_percent_of_strongest": 23, "kinetic_energy_and_motion": "Ag 98%"}, {"frequency_cm-1": 67, "symmetry": "Bg", "area_percent_of_strongest": 11, "kinetic_energy_and_motion": "W 59%, Y 24%"}, {"frequency_cm-1": 84, "symmetry": "Ag", "area_percent_of_strongest": 3, "kinetic_energy_and_motion": "W 51%, Ag 33%"}, {"frequency_cm-1": 96, "symmetry": "Bg", "area_percent_of_strongest": 3, "kinetic_energy_and_motion": "W 79%, O 19%"}, {"frequency_cm-1": 105, "symmetry": "Ag", "area_percent_of_strongest": 4, "kinetic_energy_and_motion": "Ag 62%, W 17%, Y 16%"}, {"frequency_cm-1": 119, "symmetry": "Bg", "area_percent_of_strongest": 5, "kinetic_energy_and_motion": "W 44%, Y 31%, O 25%"}, {"frequency_cm-1": 129, "symmetry": "Ag", "area_percent_of_strongest": 7, "kinetic_energy_and_motion": "W 80%, O 17%"}, {"frequency_cm-1": 144, "symmetry": "Bg", "area_percent_of_strongest": 5, "kinetic_energy_and_motion": "O 65%, Y 34%"}, {"frequency_cm-1": 156, "symmetry": "Bg", "area_percent_of_strongest": 7, "kinetic_energy_and_motion": "O 49%, Y 32%, W 18%"}, {"frequency_cm-1": 175, "symmetry": "Ag", "area_percent_of_strongest": 6, "kinetic_energy_and_motion": "Y 45%, W 31%, O 22%"}, {"frequency_cm-1": 177, "symmetry": "Bg", "area_percent_of_strongest": 3, "kinetic_energy_and_motion": "O 85%"}, {"frequency_cm-1": 191, "symmetry": "Ag", "area_percent_of_strongest": 5, "kinetic_energy_and_motion": "W 59%, O 22%, Y 17%"}, {"frequency_cm-1": 219, "symmetry": "Bg", "area_percent_of_strongest": 4, "kinetic_energy_and_motion": "O 74%, Y 22%"}, {"frequency_cm-1": 233, "symmetry": "Bg", "area_percent_of_strongest": 3, "kinetic_energy_and_motion": "O 45%, Y 32%, W 23%"}, {"frequency_cm-1": 246, "symmetry": "Ag", "area_percent_of_strongest": 11, "kinetic_energy_and_motion": "O 88%"}, {"frequency_cm-1": 276, "symmetry": "Bg", "area_percent_of_strongest": 4, "kinetic_energy_and_motion": "O 64%, W 20%, Y 15%"}, {"frequency_cm-1": 298, "symmetry": "Bg", "area_percent_of_strongest": 2, "kinetic_energy_and_motion": "O 93%"}, {"frequency_cm-1": 306, "symmetry": "Ag", "area_percent_of_strongest": "<1", "kinetic_energy_and_motion": "O 93%"}, {"frequency_cm-1": 318, "symmetry": "Ag", "area_percent_of_strongest": 20, "kinetic_energy_and_motion": "O 92%"}, {"frequency_cm-1": 351, "symmetry": "Ag", "area_percent_of_strongest": 14, "kinetic_energy_and_motion": "O 88%"}, {"frequency_cm-1": 368, "symmetry": "Bg", "area_percent_of_strongest": 8, "kinetic_energy_and_motion": "O 95%"}, {"frequency_cm-1": 396, "symmetry": "Bg", "area_percent_of_strongest": 2, "kinetic_energy_and_motion": "O 95%"}, {"frequency_cm-1": 397, "symmetry": "Ag", "area_percent_of_strongest": 10, "kinetic_energy_and_motion": "O 99%"}, {"frequency_cm-1": 413, "symmetry": "Ag", "area_percent_of_strongest": 8, "kinetic_energy_and_motion": "O 95%"}, {"frequency_cm-1": 438, "symmetry": "Ag", "area_percent_of_strongest": 10, "kinetic_energy_and_motion": "O 95%"}, {"frequency_cm-1": 485, "symmetry": "Bg", "area_percent_of_strongest": 7, "kinetic_energy_and_motion": "O 99%"}, {"frequency_cm-1": 526, "symmetry": "Ag", "area_percent_of_strongest": 9, "kinetic_energy_and_motion": "O 99%"}, {"frequency_cm-1": 590, "symmetry": "Ag", "area_percent_of_strongest": 8, "kinetic_energy_and_motion": "O 96%; stretches W–O"}, {"frequency_cm-1": 625, "symmetry": "Bg", "area_percent_of_strongest": 20, "kinetic_energy_and_motion": "O 95%; stretches W–O"}, {"frequency_cm-1": 717, "symmetry": "Ag", "area_percent_of_strongest": 32, "kinetic_energy_and_motion": "O 93%; stretches W–O"}, {"frequency_cm-1": 740, "symmetry": "Ag", "area_percent_of_strongest": 4, "kinetic_energy_and_motion": "O 95%; stretches W–O"}, {"frequency_cm-1": 813, "symmetry": "Bg", "area_percent_of_strongest": 16, "kinetic_energy_and_motion": "O 90%; stretches W–O"}, {"frequency_cm-1": 825, "symmetry": "Bg", "area_percent_of_strongest": 7, "kinetic_energy_and_motion": "O 91%; stretches W–O"}, {"frequency_cm-1": 897, "symmetry": "Ag", "area_percent_of_strongest": 29, "kinetic_energy_and_motion": "O 98%; stretches W–O"}, {"frequency_cm-1": 938, "symmetry": "Ag", "area_percent_of_strongest": 100, "kinetic_energy_and_motion": "O 97%; stretches W–O"}], "optical_modes_by_where_symmetry_allows_them": {"Raman": "19Ag + 17Bg", "infrared": "14Au + 19Bu"}, "mean_electronic_permittivity": 4.46}, "structure": {"cell": {"a": 9.884, "b": 10.733, "c": 7.217, "beta": 127.24}, "sites": [["Ag", "4i", 0.1841, 0, 0.5166], ["Y", "4g", 0, 0.1941, 0], ["W", "4h", 0, 0.3334, 0.5], ["W", "4i", 0.2933, 0, 0.0301], ["O", "4i", 0.0596, 0, 0.8672], ["O", "4i", 0.4782, 0, 0.662], ["O", "8j", 0.0485, 0.2337, 0.3524], ["O", "8j", 0.1713, 0.3705, 0.0891], ["O", "8j", 0.2254, 0.3754, 0.7538]], "relaxed_in": "r²SCAN", "starting_structure": "a calculated one from the Materials Cloud three-dimensional crystals database, as copied in the data set Massive Atomic Diversity"}, "ground_state": {"method": "r²SCAN", "program": "dft", "energy_above_hull_meV_per_atom": 0, "magnetic_order": "none"}, "notes_on_the_results": {"notes": ["Its lines under 50 cm⁻¹ aren't counted among the strongest, in the shares or in the efficiencies. They lie close to the laser's own line, and their areas go nearly as the inverse square of an unsure frequency. As calculated, and in percent of the strongest line above 50 cm⁻¹, the area is 29 at 30 cm⁻¹.", "In the vibration at 938 cm⁻¹, with the largest move of an atom taken as 0.1 Å, the first-order changes of length include −0.01 to +0.10 Å for W–O (1.77 to 1.99 Å long, and changing most at 1.77), −0.08 to −0.01 Å for Y–O (2.29 to 2.51 Å long, and changing most at 2.32) and −0.05 to 0.00 Å for Ag–O (2.32 to 2.75 Å long, and changing most at 2.75).", "For the three strongest lines above 50 cm⁻¹, the sites with at least 15% of the kinetic energy are: O3 (73%) in the Ag line at 938 cm⁻¹; O1 (51%) and O5 (29%) in the Ag line at 717 cm⁻¹; O4 (75%) in the Ag line at 897 cm⁻¹. An element's sites are numbered in the structure's order.", "A separate calculation of its harmonic spectrum, by frozen waves, found no imaginary mode at its own wavevectors.", "The remaining notes are on the crystal's structure and ground state.", "Learned potentials relaxed some other structures of this formula and put them higher, and DFT didn't calculate them, so one may still be lower."]}, "run_times": {"this_property": ["r²SCAN DFPT Γ-point phonons, permittivity and Born charges with their ground state (24 atoms, 36 k-points, further k-points of its own for the field's response): 66 s on 16 vCPUs (AMD EPYC).", "r²SCAN DFPT Raman tensors and χ⁽²⁾ with their ground state (24 atoms, 3×3×3 k-mesh, further k-points of its own for the field's response): 64 s on 16 vCPUs (AMD EPYC).", "Together these used 35 vCPU-minutes."]}}